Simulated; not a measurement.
{"formula": "CsCoF3", "space_group": "C2/m", "property": "lattice thermal conductivity", "of": {"temperature_K": 600}, "method": {"name": "the phonons' Boltzmann equation with three-phonon, four-phonon and isotope scattering but none by spins, and wave-like tunnelling between branches, on forces from r²SCAN+U", "program": "The DFT code, phono3py 4.13 and FourPhonon 1.3, with our own scripts for the force constants", "known_error": "In our tests near 300 K, some in PBEsol, crystals that were too anharmonic for this method or had imaginary modes came out at 0.3 to 4 times the measured value."}, "notes": ["The forces are those of the antiferromagnetic state that was calculated, at 0 K. Heat that the spins carry is left out, and so is their scattering of phonons. That scattering would lower the lattice's part, above all where the spins are disordered. In our test at 300 K, MnF₂, MnO and MnTe, and NiO and Fe₂O₃ with a U, came out at 0.7 to 1.4 times their measured conductivities, but Cr₂O₃ at 3.4 times.", "An element's sites are numbered in the order in which the structure lists them.", "Wavevectors q are in the reciprocal axes of the conventional cell.", "The remaining notes are on the crystal's structure and ground state.", "In our tests on five chlorides and bromides, the gap in r²SCAN with a U was up to 1.5 eV too narrow. We have tested no fluoride, whose gap may be several eV too narrow.", "r²SCAN+U can choose the wrong magnetic order, or give one to a crystal that really has none.", "With a U, an order of the d orbitals can distort a crystal far more than it really does."], "caution": "Some of these results are doubtful; see the notes after them.", "values": {"conductivity_W_per_m_K": null}, "structure": {"cell": {"a": 10.745, "b": 6.199, "c": 8.303, "beta": 115.33}, "sites": [["Cs", "2a", 0, 0, 0], ["Cs", "4i", 0.2129, 0, 0.64], ["Co", "2d", 0, 0.5, 0.5], ["Co", "4i", 0.3774, 0, 0.1335], ["F", "2b", 0, 0.5, 0], ["F", "4e", 0.25, 0.25, 0], ["F", "4i", 0.2964, 0, 0.3203], ["F", "8j", 0.0114, 0.2841, 0.3215]], "relaxed_in": "r²SCAN+U (U = 2.3 eV on Co)", "starting_structure": "a measured one from the Crystallography Open Database"}, "ground_state": {"method": "r²SCAN+U", "program": "dft", "energy_above_hull_meV_per_atom": 0, "magnetic_order": "antiferromagnetic"}, "notes_on_the_results": {"notes": ["Those differ slightly, which adds to the error of any difference between the runs, and can by itself fail a check.", "The conductivity isn't settled, since in displacements as large as thermal motion's at 600 K the cubic forces are 38.5% of the harmonic ones, and we trust force constants of the lattice at rest only up to 30%. The fitted force constants give no imaginary phonon.", "Its phonons' widths are on average 8.8% of their frequencies, where we trust this perturbation theory only up to 8%. The solution itself came to 1.09 W/(m K), as a mean over directions. That and the figures below may be far off, and count as no values. In our tests, crystals that were too anharmonic mostly came out at 0.4 to 0.9 times their measured conductivities, but CuI at 4 times. The force constants were fitted to the forces in 48 randomly displaced supercells, without the long-range forces of Born charges, which couldn't be calculated.", "By direction, the solution came to 0.96 W/(m K) along a, 0.92 along b and 1.30 along c, and its principal values are 0.92, 0.96 and 1.38. The lowest lies along b.", "The heat capacity is 2.42 MJ/(m³ K). In displacements as large as classical thermal motion's, the cubic forces are 38% of the harmonic ones. The strongest bonds set that figure, which says little of a loosely held atom. Over all the modes, most of which carry little heat, the phonons' widths are on average 8.8% of their frequencies. Four-phonon collisions make 14% of the scattering of those that carry the heat.", "Half of the heat is carried by phonons below 37 cm⁻¹, and nine tenths below 170, in a spectrum that reaches 474. Half is carried by free paths of over 9.6 nm, in modes that hold 0.70% of the heat capacity. Half is carried by phonons that are faster than 2.0 km/s, and half by those that live longer than 3.9 ps. These medians follow whichever modes still carry the heat, so more scattering can raise them.", "By frequency, in steps of 50 cm⁻¹ from zero, the shares of the heat are 66, 15, 5, 6, 3 and 2%, with 3% above 300. By branch, counted from the lowest at each wavevector, the first 6 carry 22, 26, 25, 1, 2 and 2%, and the other 39 together 23%.", "These are the 8 modes with the largest shares of the heat on this mesh of 630 wavevectors, each with its number of equivalent wavevectors, its frequency, speed and lifetime, and their joint share: branch 3 at q = (0, 1/9, 0), ×2, 23 cm⁻¹, 3.8 km/s, 16 ps, 3.1%; branch 3 at q = (0, 0, 1/7), ×2, 27 cm⁻¹, 3.9 km/s, 14 ps, 2.9%; branch 3 at q = (1/5, 0, 0), ×2, 25 cm⁻¹, 3.6 km/s, 13 ps, 2.4%; branch 3 at q = (0, 1/9, 1/7), ×4, 33 cm⁻¹, 3.5 km/s, 7.7 ps, 2.2%; branch 3 at q = (1/5, 1/9, −1/7), ×4, 35 cm⁻¹, 3.6 km/s, 6.9 ps, 2.0%; branch 3 at q = (1/5, 1/9, 0), ×4, 34 cm⁻¹, 3.5 km/s, 6.9 ps, 2.0%; branch 3 at q = (1/5, 0, −1/7), ×2, 28 cm⁻¹, 3.7 km/s, 10 ps, 1.9%; branch 2 at q = (0, 1/9, 1/7), ×4, 21 cm⁻¹, 2.3 km/s, 14 ps, 1.7%. The modes nearest Γ also stand for the longer waves that the mesh misses, so their shares, and those of the lowest frequencies, depend on the mesh.", "It would be 12% higher without four-phonon scattering, the same with one isotope of each element, and the same by relaxation times, which treat every collision as resisting the flow. Tunnelling between modes gives 34% of it, or 0.37 W/(m K), which is left out of the shares of the heat above. Our own correction for the longest sound waves, which phono3py's mesh samples poorly, gives 9% of the conductivity. In grains of 100 nm, whose walls scatter every phonon, it is 0.98 W/(m K), or 90% as much. That includes 0.37 W/(m K) of tunnelling, which was calculated again with the walls' scattering added to the modes' widths. Of the heat in those grains, tunnelling aside, half is carried below 42 cm⁻¹ and nine tenths below 184, and the lowest three branches carry 68%. With tunnelling, the conductivity within such a grain is 0.86 W/(m K) along a, 0.82 along b and 1.19 along c. Tunnelling isn't calculated again for the mean values without four-phonon scattering and with one isotope of each element, but is held at 0.37 W/(m K).", "By the fitted force constants, the lowest optical mode at Γ is 66 cm⁻¹, moving the atoms mostly along a, with 80% of its kinetic energy on Cs (43% on Cs1 and 38% on Cs2) and 12% on F; and the lowest mode of the waves that double the cell, at q = (0, 0, 1/2), is 39 cm⁻¹, moving the atoms mostly along b, with 50% of its kinetic energy on Cs (41% on Cs1), 26% on F (12% on F2) and 24% on Co (24% on Co2). Under 40 cm⁻¹ the fit can be off by tens of cm⁻¹, and can hide a weak instability. A mode can be low because its atoms are heavy, so these shares needn't show which atom is held most loosely.", "At 600 K its phonons are strongly damped. Heat then also shifts their frequencies, which is left out, and can change the value by a third or more.", "A separate calculation of its harmonic spectrum, by frozen waves, found no imaginary mode at its own wavevectors.", "The remaining notes are on the crystal's structure and ground state.", "The crystal's structure is within 0.1 Å of space group R-3m.", "The crystal's relaxation began in space group R-3m with 15 atoms in the primitive cell, and didn't keep that symmetry."]}, "run_times": {"this_property": ["Drawing of randomly displaced supercells: 3 s on 4 vCPUs (AMD EPYC).", "r²SCAN+U single point, with its SCF unconverged, 9 runs (spin-polarised): from 12 min (90 atoms, 4 k-points) to 28 min (150 atoms, 2 k-points) on 16 vCPUs (AMD EPYC), summing to 3.2 h.", "r²SCAN+U single point, 9 runs (spin-polarised): from 14 min (90 atoms, 4 k-points) to 84 min (150 atoms, 2 k-points) on 32 vCPUs, summing to 7.3 h.", "r²SCAN+U single point (90 atoms, 2 k-points, spin-polarised): 18 min on 16 vCPUs (AMD EPYC).", "r²SCAN+U single point, 42 runs (spin-polarised): from 90 s (120 atoms, 2 k-points) to 9.6 min (150 atoms, 3 k-points) on 16 vCPUs, summing to 3.2 h.", "PBEsol+U single point, 4 runs (30 atoms, 24 k-points, spin-polarised): 31 to 55 s each on 4 vCPUs (AMD EPYC), summing to 2.8 min.", "PBEsol+U search for the lowest filling of the orbitals, 2 runs (30 atoms, 9 k-points, spin-polarised, light settings): 2.2 to 6.4 min each on 4 vCPUs (AMD EPYC).", "PBEsol+U relaxation, 3 runs (30 atoms, spin-polarised): from 43 s to 2.2 min (both of those: 24 k-points, 8 steps) on 16 vCPUs (AMD EPYC), summing to 3.8 min.", "PBEsol+U single point with band energies, 2 runs (30 atoms, 96 k-points, spin-polarised): 63 s (bands at 51 k-points) and 83 s (bands at 102 k-points) on 16 vCPUs (AMD EPYC).", "PBEsol+U DFPT permittivity and Born charges with their ground state (30 atoms, 24 k-points, spin-polarised): 13 min on 16 vCPUs (AMD EPYC).", "phono3py and FourPhonon, phonon Boltzmann transport with three-phonon scattering and randomly sampled four-phonon processes, after a fit of force constants to given forces (15 atoms, 630 three-phonon q-points): 6.6 min on 16 vCPUs (Intel Xeon).", "Together these used 350 vCPU-hours."]}}